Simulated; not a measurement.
{"formula": "GaAlSe3", "space_group": "Cmc2_1", "property": "electric field gradients and quadrupole couplings", "method": {"name": "r²SCAN+rVV10", "program": "dft", "known_error": "In our tests on 74 crystals, 83 quadrupole couplings of various elements lay typically 10% from the measured ones, and within 25% four times in five, though small ones can be far off."}, "notes": ["The gradients are for atoms at rest. Vzz is the tensor's principal value of largest size. A coupling is the size of eQVzz/h, for the isotope's tabulated quadrupole moment Q (Stone, IAEA, INDC(NDS)-0833, 2021). A site's number counts its element's sites in the structure's order.", "The remaining notes are on the crystal's structure and ground state.", "The gap in r²SCAN+rVV10 is typically 20 to 30% too narrow, by our tests."], "caution": "Some of these results are doubtful; see the notes after them.", "values": {"sites": {"Ga": {"Vzz_1e21_V_per_m2": 3.31, "asymmetry": 0.8, "isotope": "69Ga", "quadrupole_coupling_size_MHz": 13.7, "highest_NQR_line_MHz": 7.54}, "Al": {"Vzz_1e21_V_per_m2": -0.5, "asymmetry": 0.58, "Vzz_axis": "along a", "isotope": "27Al", "quadrupole_coupling_size_MHz": 1.79, "highest_NQR_line_MHz": 0.507}, "Se1": {"Vzz_1e21_V_per_m2": 18.9, "asymmetry": 0.86}, "Se2": {"Vzz_1e21_V_per_m2": -6.45, "asymmetry": 0.71}, "Se3": {"Vzz_1e21_V_per_m2": -12.6, "asymmetry": 0.85}}}, "structure": {"cell": {"a": 3.782, "b": 19.548, "c": 6.189}, "sites": [["Ga", "4a", 0, 0.1206, 0], ["Al", "4a", 0, 0.3308, 0.0625], ["Se", "4a", 0, 0.1083, 0.3783], ["Se", "4a", 0, 0.2276, 0.7962], ["Se", "4a", 0, 0.4335, 0.3305]], "relaxed_in": "r²SCAN+rVV10", "starting_structure": "a calculated one from the Alexandria database"}, "ground_state": {"method": "r²SCAN+rVV10", "program": "dft", "energy_above_hull_meV_per_atom": 15, "magnetic_order": "none"}, "notes_on_the_results": {"notes": ["By Löwdin's projections, Al's p orbital along the axis of Vzz holds 0.58 electrons, and the two across it 0.58 each on average. These counts move charge from anions to cations, so they compare only between sites with like neighbours, and to about 0.03 electron. In our tests an imbalance of under 0.2 electron followed the gradient poorly.", "Where the asymmetry is near 1, Vzz's sign and axis say little."]}, "run_times": {"this_property": ["r²SCAN+rVV10 single point with electric field gradients (10 atoms, 200 k-points): 27 s on 4 vCPUs (AMD EPYC).", "r²SCAN+rVV10 single point (10 atoms, 200 k-points): 35 s on 4 vCPUs (AMD EPYC).", "Together these used 4.1 vCPU-minutes."]}}